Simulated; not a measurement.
{"formula": "NaSrPd4", "space_group": "F-43m", "property": "electric field gradients and quadrupole couplings", "method": {"name": "r²SCAN", "program": "our DFT code", "known_error": "In our tests on 74 crystals, 83 quadrupole couplings of various elements lay typically 10% from the measured ones, and within 25% four times in five, though small ones can be far off."}, "notes": ["The gradients are for atoms at rest. Vzz is the tensor's principal value of largest size. A coupling is the size of eQVzz/h, for the isotope's tabulated quadrupole moment Q (Stone, IAEA, INDC(NDS)-0833, 2021).", "The gradient at Pd is what is left of large parts that cancel. In our repeats of gradients over 0.3 × 10²¹ V/m² that passed our other checks, our DFT code's and VASP's sizes differed by over a quarter at 3 of 36 sites of Pd and 12 of 55 of Pt."], "structure": {"cell": {"a": 7.695}, "sites": [["Na", "4a", 0, 0, 0], ["Sr", "4c", 0.25, 0.25, 0.25], ["Pd", "16e", 0.6253, 0.6253, 0.6253]], "relaxed_in": "r²SCAN", "starting_structure": "a calculated one from the Open Quantum Materials Database"}, "values": {"sites": {"Na": {"Vzz_1e21_V_per_m2": 0.0}, "Sr": {"Vzz_1e21_V_per_m2": 0.0}, "Pd": {"Vzz_1e21_V_per_m2": -7.96, "asymmetry": 0.0, "Vzz_axis": "along ⟨111⟩", "isotope": "105Pd", "quadrupole_coupling_size_MHz": 127, "highest_NQR_line_MHz": 38.1}}}, "ground_state": {"method": "r²SCAN", "program": "our DFT code", "energy_above_hull_meV_per_atom": 0, "magnetic_order": "none"}, "notes_on_the_results": {"notes": ["Among the atoms of Pd, Vzz lies along 4 different directions.", "By Löwdin's projections, Pd's d orbitals hold 9.40 electrons, and dxy + dx²−y² − (dxz + dyz)/2 − dz² is +0.13, with z along the axis of Vzz. These counts move charge from anions to cations, so they compare only between sites with like neighbours, and to about 0.03 electron. A positive imbalance makes Vzz more positive, but uneven p orbitals, which aren't counted, often outweigh it."]}, "run_times": {"this_property": ["Our DFT code, r²SCAN single point with electric field gradients, 2 runs (6 atoms): 22 s (15×15×15 k-mesh) and 24 s (12×12×12 k-mesh) on 4 vCPUs (Intel Xeon).", "Our DFT code, r²SCAN single point (6 atoms, 9×9×9 k-mesh): 14 s on 4 vCPUs (Intel Xeon).", "Together these used 4.0 vCPU-minutes."]}}